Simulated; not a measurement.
{"formula": "Sr2MnWO6", "space_group": "P2_1/c", "property": "dielectric response", "method": {"name": "r²SCAN+U (U = 1.7 eV on Mn and 3 eV on W) finite displacements for the vibrations and the Born charges, by forces and Berry phases, and HSE06 perturbation theory for the electronic permittivity, at 0 K, in its magnetic order", "program": "dft", "known_error": "In our tests of this method on magnetic insulators in which HSE06 gave a value, most of them with a U, the electronic permittivity was typically 5% from the measured one (12 crystals, whose mean errors reached 10%), and the static one typically 7% (15, many measured at room temperature, whose mean errors reached 21%)."}, "notes": ["The indices and the reflectance, at normal incidence, hold well below the gap and above the vibrations, and the polarisability is by Clausius and Mossotti's relation. A single permittivity is a mean over directions, and the single index and the reflectance follow from the mean electronic permittivity. The principal indices are listed lowest first, and the birefringence is their spread.", "Tensors have x along a and y in the plane of a and b, and a Born tensor is that of the atom at its site's listed position, with a row for each direction of the field. An element's sites are numbered in the structure's order.", "The listed frequencies are harmonic, at Γ and transverse, with each degenerate set given once. Stability away from Γ wasn't calculated.", "The values leave out spin–orbit coupling.", "The remaining notes are on the crystal's structure and ground state.", "In our tests on oxides of divalent Mn or Ni, the gap in r²SCAN with a U was mostly too narrow, by up to 1.8 eV.", "r²SCAN+U can choose the wrong magnetic order, or give one to a crystal that really has none."], "caution": "Some of these results are doubtful; see the notes after them.", "values": {"static_permittivity": 25.8, "electronic_permittivity": 4.28, "ionic_permittivity": 21.5, "refractive_index": 2.07, "principal_refractive_indices": [2.065, 2.067, 2.073], "birefringence": 0.007, "reflectance_below_the_gap": 0.121, "electronic_polarisability_Å3_per_formula_unit": 16.2, "static_permittivity_tensor": [[23.4, 0, -0.6], [0, 27.7, 0], [-0.6, 0, 26.2]], "electronic_permittivity_tensor": [[4.29, 0, -0.01], [0, 4.27, 0], [-0.01, 0, 4.27]], "born_charges_e": [{"site": "Sr", "mean": 2.54, "tensor": [[2.59, -0.12, -0.08], [-0.13, 2.52, 0.04], [0.05, 0.09, 2.52]]}, {"site": "Mn", "mean": 2.92, "tensor": [[2.92, -0.23, 0.34], [0.2, 2.91, 0.01], [-0.31, 0.07, 2.93]]}, {"site": "W", "mean": 7.46, "tensor": [[7.46, -0.04, 0], [-0.12, 7.44, -0.09], [-0.11, -0.01, 7.49]]}, {"site": "O1", "mean": -2.58, "tensor": [[-1.88, -0.01, -0.44], [-0.06, -1.71, 0.11], [-0.34, 0.1, -4.14]]}, {"site": "O2", "mean": -2.57, "tensor": [[-3.21, 1.19, 0.17], [1.13, -2.72, -0.14], [0.25, -0.16, -1.79]]}, {"site": "O3", "mean": -2.59, "tensor": [[-2.69, -1.12, 0.18], [-1.23, -3.27, 0.25], [0.24, 0.29, -1.8]]}], "infrared_active_frequencies_cm-1": [81, 86, 100, 117, 124, 129, 134, 143, 149, 184, 195, 199, 201, 202, 206, 232, 242, 243, 258, 285, 292, 296, 309, 318, 364, 375, 435, 570, 577, 582, 586, 591, 599], "permittivity_that_each_adds": [0.17, 0.24, 0.22, 0.68, 0.32, 0.78, 2.24, 1.57, 1.13, 2.0, 2.79, 0.8, 1.76, 0.05, 0.63, 0.03, 0.05, 0.09, 0.02, 0.03, 1.41, 0.37, 1.15, 1.45, 0.02, 0.02, 0.01, 0.01, 0.51, 0.01, 0.49, 0.45, 0.0], "other_optical_frequencies_cm-1": [91, 108, 109, 121, 130, 136, 144, 167, 168, 209, 235, 253, 388, 411, 432, 440, 445, 466, 571, 574, 575, 714, 801, 814], "highest_polar_longitudinal_frequency_cm-1": 741}, "measured": ["Measured: highest zone-centre phonon 830 cm⁻¹ (powder, Raman)."], "structure": {"cell": {"a": 5.679, "b": 5.694, "c": 9.819, "beta": 125.24}, "sites": [["Sr", "4e", 0.2543, 0.028, 0.7495], ["Mn", "2a", 0, 0, 0], ["W", "2d", 0.5, 0, 0.5], ["O", "4e", 0.2006, 0.0135, 0.2648], ["O", "4e", 0.2665, 0.7041, 0.0325], ["O", "4e", 0.3332, 0.2323, 0.0347]], "relaxed_in": "r²SCAN+U (U = 1.7 eV on Mn and 3 eV on W)", "starting_structure": "a measured one from the Crystallography Open Database"}, "ground_state": {"method": "r²SCAN+U", "program": "dft", "energy_above_hull_meV_per_atom": 0, "magnetic_order": "antiferromagnetic"}, "notes_on_the_results": {"notes": ["Perturbation theory here doesn't take r²SCAN with spin, so the electronic permittivity is HSE06's, on the same structure. The field's k-mesh was a little too coarse. So HSE06's response is corrected by half of the change that PBEsol+U shows from that mesh to a converged one, since HSE06's electronic permittivity changed by about that share in our tests. Uncorrected, the mean electronic permittivity is 4.26.", "Of the 21.5 that the ions add to the mean permittivity, 2.79 comes from the vibration at 195 cm⁻¹ (kinetic energy 71% Mn and 26% O), 2.24 from that at 134 cm⁻¹ (58% Sr, 19% W and 17% O) and 2.00 from that at 184 cm⁻¹ (66% Mn and 24% O). The lowest vibration that adds 0.1 or more is at 81 cm⁻¹ (46% Sr, 41% W and 12% O), and adds 0.17. The polar vibrations' mean frequency, weighted by what each adds and taken over inverse squares, is 173 cm⁻¹.", "The lowest optical vibration's kinetic energy is 46% Sr, 41% W and 12% O, and the highest one's 100% O.", "The structure's symmetry forbids piezoelectricity.", "For comparison, the crystal was relaxed again and calculated wholly in PBEsol, with a U of 3.9 eV on Mn and 6.2 eV on W. Its volume there is 0.8% smaller. That gives a mean electronic permittivity of 4.77 and a static one of 26.0, with the lowest vibration at 78 cm⁻¹. That relaxation, and any run in PBEsol with phonons or Berry phases, count in this record's times, but not in its values.", "The remaining notes are on the crystal's structure and ground state.", "In rougher runs, whose k-points may differ, another magnetic order has nearly the lowest one's energy, and a gap in r²SCAN+U that is about 0.4 eV narrower."]}, "run_times": {"this_property": ["r²SCAN+U finite-difference Γ-point phonons with their ground state (40 atoms, 32 k-points, spin-polarised): 70 min on 16 vCPUs (AMD EPYC).", "r²SCAN+U single point with Berry-phase polarisation, 31 runs (40 atoms, 45 k-points, spin-polarised): 2.9 to 7.6 min each on 16 vCPUs, summing to 2.6 h.", "HSE06 single point (40 atoms, 12 k-points, spin-polarised): 94 s on 16 vCPUs (AMD EPYC).", "HSE06 DFPT permittivity and Born charges with their ground state (40 atoms, 12 k-points, spin-polarised): 48 min on 32 vCPUs (AMD EPYC).", "PBEsol+U single point (40 atoms, 16 k-points, spin-polarised): 40 s on 4 vCPUs (AMD EPYC).", "PBEsol+U single point, 2 runs (40 atoms, 80 k-points, spin-polarised): 31 to 32 s each on 16 vCPUs (AMD EPYC).", "PBEsol+U single point with band energies, 4 runs (40 atoms, 80 k-points, spin-polarised): from 43 s (bands at 10 k-points) to 78 s (bands at 72 k-points) on 16 vCPUs (AMD EPYC), summing to 3.8 min.", "PBEsol+U DFPT permittivity and Born charges with their ground state (40 atoms, 12 k-points, spin-polarised): 5.4 min on 16 vCPUs (Intel Xeon).", "PBEsol+U DFPT permittivity and Born charges with their ground state (40 atoms, 32 k-points, 128-point k-mesh for the field's response in a reduced basis, spin-polarised): 8.4 min on 32 vCPUs (AMD EPYC).", "PBEsol+U relaxation (40 atoms, 16 k-points, spin-polarised, 5 steps): 15 s on 16 vCPUs (AMD EPYC).", "PBEsol+U DFPT Γ-point phonons, permittivity and Born charges with their ground state (40 atoms, 32 k-points, 128-point k-mesh for the field's response in a reduced basis, spin-polarised): 58 min on 32 vCPUs (AMD EPYC).", "Together these used 124 vCPU-hours."]}}